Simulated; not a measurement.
{"formula": "BaReO4F", "space_group": "C2/m", "property": "refractive index and optical absorption", "method": {"name": "r²SCAN by independent particles, moved to HSE06's gap, without excitons, local fields, phonons or spin–orbit coupling", "program": "dft", "known_error": "In our tests on 54 crystals with direct gaps over 1.2 eV, it missed the refractive index measured below the gap by 3% on average, while Abbe numbers were about a quarter too high, and absorption near the edge was often only half the measured."}, "notes": ["If p, d or f levels of Re form a band edge, spin–orbit coupling mixes them, which can brighten a weak or forbidden transition, though not one that parity forbids, and can shrink the spread between polarisations.", "The onsets share the error of HSE06's gap. In our tests on 35 oxides of early transition metals to which it gave over 4 eV, HSE06's gap was always wider than the measured one, mostly an edge of absorption, by 1.0 eV on average.", "Coordinates of k are in the reciprocal axes of the conventional cell.", "The remaining notes are on the crystal's structure and ground state.", "The gap in r²SCAN is typically 20 to 30% too narrow, by our tests."], "caution": "The crystal's structure or ground state is in some doubt; see the notes after the results.", "structure": {"cell": {"a": 9.132, "b": 8.376, "c": 7.603, "beta": 98.02}, "sites": [["Ba", "4i", 0.1923, 0, 0.165], ["Re", "4i", 0.3336, 0, 0.7373], ["O", "4i", 0.2244, 0, 0.5322], ["O", "4i", 0.4869, 0, 0.3087], ["O", "8j", 0.1753, 0.3274, 0.1371], ["F", "4i", 0.0824, 0, 0.8336]], "relaxed_in": "r²SCAN", "starting_structure": "a calculated one from the Alexandria database"}, "values": {"refractive_index_at_long_wavelengths": 1.73, "electronic_permittivity": 2.98, "refractive_index_at_589_nm": 1.76, "refractive_index_at_589_nm_by_polarisation": {"at 21° from a": 1.75, "along b": 1.75, "at 29° from c": 1.78}, "birefringence_at_long_wavelengths": 0.028, "birefringence_at_589_nm": 0.029, "abbe_number": 32, "onset_of_direct_absorption_at_1_per_μm_eV": 5.58, "onset_above_band_gap_eV": 0.05, "onset_of_direct_absorption_at_10_per_μm_eV": 5.66, "direct_absorption_at_589_nm_per_μm": 0, "efficiency_of_an_ideal_solar_cell_0.5_μm_thick_by_direct_absorption_percent": 0.0}, "ground_state": {"method": "r²SCAN", "program": "dft", "energy_above_hull_meV_per_atom": 80, "magnetic_order": "none"}, "notes_on_the_results": {"notes": ["Every transition is moved up by 1.13 eV, which makes the least direct gap 5.53 eV, as in HSE06. That is also its band gap.", "The transition across r²SCAN's least direct gap, at the zone-boundary point k = (0, 0, 0.5), is forbidden or nearly so: its Kane energy 2|p|²/m is under 0.01 eV. The first transition at that point whose mean Kane energy is 1 eV or more lies 0.34 eV higher.", "Some polarisation reaches 1 per μm at 5.57 eV, and at 5.73 eV all of them do, a spread of 0.16 eV. The first polarisation lies at 34° from c and the last at 44° from a, 89° apart.", "Up to 13 eV, the mean ε₂, smoothed by 0.1 eV, has peaks of 5.2 at 6.1 eV, 3.8 at 8.6 eV, 4.9 at 10.4 eV and 2.7 at 11.8 eV.", "The remaining notes are on the crystal's structure and ground state.", "The crystal's relaxation moved far from the starting structure."]}, "run_times": {"this_property": ["HSE06 single point with band energies (14 atoms, 18 k-points, bands at 5 k-points): 12 s on 16 vCPUs (Intel Xeon).", "r²SCAN single point with independent-particle optics (14 atoms, 60 k-points, 30-point k-mesh for the optics, 132 bands, k·p interpolation between the k-points): 2.0 min on 4 vCPUs (Intel Xeon).", "r²SCAN single point with independent-particle optics (14 atoms, 60 k-points, 1 k-point for the optics, 50 empty bands): 38 s on 4 vCPUs (Intel Xeon).", "Together these used 14 vCPU-minutes."]}}